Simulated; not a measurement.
{"formula": "Sc5Rh2", "space_group": "C2/c", "property": "relaxed structure and formation energy", "method": {"name": "r²SCAN", "program": "dft", "known_error": "On alloys and other crystals with few anions or none in our tests, it missed measured formation enthalpies by 0.05 eV per atom and volumes by 1.5% on average. Its competing phases and elements may have used any of our builds. Put on one zero, their energies agreed within 0.13 meV per atom in nine of ten, but about one magnetic run in fifty ended in another state."}, "notes": ["A learned potential took the relaxation's first steps, and DFT finished it. No distortion of lower symmetry was looked for, except any that an order of spins or orbitals brings, so the crystal may be unstable against one.", "The hull is built from a list of measured and predicted phases of these elements, in the same method. Most of those were relaxed by a learned potential and then loosely by DFT, which in a few left the potential's cell as it was.", "In our tests the cohesive energies of 22 transition metals missed by 0.4 eV per atom on average, and a compound carries its elements' errors in proportion.", "The states at the Fermi level are averaged over about 0.1 eV.", "A label such as Sc1 counts that element's sites, in the structure's order.", "The formation energy is relative to hcp Sc (ferromagnetic in r²SCAN, unlike the real metal; the moments lower that metal by about 40 meV per Sc atom) and fcc Rh.", "Our list of phases has no other structure of this formula, so none was compared."], "structure": {"cell": {"a": 14.726, "b": 6.079, "c": 6.641, "beta": 96.7}, "sites": [["Sc", "4e", 0, 0.0712, 0.25], ["Sc", "8f", 0.0926, 0.3719, 0.92], ["Sc", "8f", 0.222, 0.0608, 0.3135], ["Rh", "8f", 0.1103, 0.2192, 0.5659]], "relaxed_in": "r²SCAN", "before_relaxation": {"source": "a calculated one from the Alexandria database", "space_group": "C2/c", "cell": {"a": 14.719, "b": 6.081, "c": 6.678, "beta": 96.79}, "sites": [["Sc", "4e", 0, 0.072, 0.25], ["Sc", "8f", 0.0926, 0.3707, 0.9227], ["Sc", "8f", 0.2228, 0.0618, 0.3112], ["Rh", "8f", 0.1104, 0.218, 0.5663]]}}, "values": {"formation_energy_eV_per_atom": -0.621, "energy_above_hull_meV_per_atom": 19, "cohesive_energy_eV_per_atom": 5.05, "band_gap_eV": 0.0, "states_at_fermi_level_per_eV_per_atom": 1.02, "unenhanced_sommerfeld_coefficient_mJ_per_K2_per_mol_of_atoms": 2.4, "density_g_per_cm3": 4.84, "volume_Å3_per_atom": 21.09, "magnetic_order": "none", "dimensions_of_bonding": 3, "is_polar": false, "nearest_neighbours_Å": {"Sc–Rh": 2.57}, "neighbours": {"Sc1": "4 Rh (2 at 2.66 and 2 at 2.78 Å) and 8 Sc at 3.17 to 3.43 Å", "Sc2": "3 Rh (1 at 2.57, 1 at 2.67 and 1 at 3.14 Å, the nearest two 131° apart) and 11 Sc at 3.17 to 3.77 Å [1 more Rh at 3.72 Å]", "Sc3": "3 Rh (1 at 2.66, 1 at 2.77 and 1 at 2.84 Å) and 10 Sc at 3.25 to 3.59 Å", "Rh": "8 Sc at 2.57 to 3.14 Å"}, "lowest_mixture_of_other_formulas": [{"formula": "Sc11Rh4", "space_group": "Fm-3m", "share_of_atoms": 0.918, "formation_energy_eV_per_atom": -0.601, "structure_is_by_analogy": true}, {"formula": "ScRh", "space_group": "Pm-3m", "share_of_atoms": 0.082, "formation_energy_eV_per_atom": -1.075, "structure_is_from": "the Materials Project"}], "energy_above_that_mixture_meV_per_atom": 19}, "notes_on_the_results": {"notes": ["The relaxed crystal is itself among the listed phases, one from Alexandria.", "No lower state came from starting with parallel or opposed spins."]}, "run_times": {"relaxation_and_ground_state": ["The learned potential PET-MAD, first guess at the structure, which DFT may not use (14 atoms): 16 s on 4 vCPUs (Intel Xeon).", "r²SCAN single point (14 atoms, 36 k-points, spin-polarised): 16 s on 4 vCPUs (AMD EPYC 9R45).", "r²SCAN single point (14 atoms, 320 k-points): 10 s on 16 vCPUs (AMD EPYC).", "r²SCAN relaxation (14 atoms, 144 k-points, 6 steps): 4 s on one H100 GPU.", "r²SCAN single point, 20 runs (14 atoms, 162 k-points, light settings): from 10 s to 38 s (spin-polarised) on 16 vCPUs, summing to 7.3 min.", "r²SCAN single point with band energies (14 atoms, 162 k-points, bands at 236 k-points): 50 s on 4 vCPUs (Intel Xeon 6975P-C).", "Together these used 2.1 vCPU-hours and 4 s of an H100."]}}